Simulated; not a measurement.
{"reaction": "InCl3(OH2) → InCl3 + H2O", "what": "Loss of OH2 from aquatrichloroindium as a neutral molecule, in the gas", "ligands": {"OH2": "aqua"}, "about": "Each species is calculated as one uncharged molecule in vacuum, in its lowest form found, whatever its form in a real solid, liquid or vapour. Molecules are chosen to fill series, and some have never been made.", "series": ["Loss of OH2 from MCl3(OH2) as a neutral molecule, in the gas", "Loss of L from InCl3L as a neutral molecule, in the gas", "Loss of OH2 from In(OH2)Z3 as a neutral molecule, in the gas"], "method": {"program": "The DFT code, in Gaussian basis sets, with all electrons and scalar relativity (X2C).", "structures": "Shapes, conformers and spins were searched with the learned potential OrbMol-v2. The lowest few of each spin were then relaxed in PBE0-D3(BJ), which also gave the harmonic vibrations. That used x2c-TZVPPall on C and H, and the energies' basis on other atoms.", "energies": "Single points on those structures, each with a search for lower electronic states, in x2c-TZVPPall (quadruple zeta from K on) with added diffuse functions, and with no counterpoise correction. Open shells are unrestricted, and so is a singlet where that lowers it. Each species has the spin that is lowest in ωB97M-V, which is the main method. ωB97M(2) is a double hybrid.", "CCSD(T)": "On restricted Hartree–Fock orbitals, in x2c-TZVPPall, plus MP2's change on going to x2c-QZVPPall with added diffuse functions. Hf to Hg instead have cc-pwCVTZ-PP and cc-pwCVQZ-PP, with core potentials. The valence is correlated, with any shells just under it, and the rest is frozen. It isn't extrapolated to a complete basis.", "thermal_terms": "An ideal gas at 1 bar, of rigid rotors with PBE0-D3(BJ)'s unscaled harmonic vibrations. The entropy of modes under about 100 cm⁻¹ is damped by Grimme's formula. Only one conformer counts, so entropies and free energies of floppy molecules are rough. All the methods share these terms, and the spin–orbit shift.", "charges_and_bond_orders": "Intrinsic charges and spin populations come from the DFT code's own form of intrinsic atomic orbitals, and bond orders are Wiberg–Mayer indices in similar orbitals.", "spin_orbit_coupling": "Its shift is that of self-consistent two-component PBE0, in a triple-zeta basis with spin–orbit core potentials on heavy atoms. A light degenerate radical has its first-order lowering instead, and a free F, Cl or Br atom has its hydride's shift plus that lowering (an atom's from the DFT code's built-in PBE atom)."}, "check_against_measurements": "On 25 measured binding enthalpies of neutral ligands (mostly CO on transition metals, and amines and ethers on group 13), ωB97M-V is off by a mean of 13 kJ/mol (12%), and misses the marks that were set beforehand. Its changes between like molecules are 52% off, and 23 of the 27 clear ones have the right sign. The other methods' mean errors are PBE0-D3(BJ) 14% (a miss), r²SCAN-D4 17% (a miss), ωB97M(2) 27% (a miss), CCSD(T) 9.9% on 18. CCSD(T)'s leaves out 2 cases with a free Cu atom or opposed spins, withheld by a rule made after this check showed that such values can be far off.", "check_of_the_search": "Of 139 random reactions that were searched again, with 2.5 times the effort and other random starts, 0 of 263 species and 2 of 32 saddles came out over 4 kJ/mol lower. The largest fall in a barrier was 41 kJ/mol (13%). The reaction enthalpies moved by a mean of 0.1 kJ/mol (0.04%). That leaves out 1 whose repeat hadn't ended.", "products_less_reactants": {"enthalpy_at_298_K_kJ_per_mol": {"ωB97M-V": 79.6, "PBE0-D3(BJ)": 75.3, "r²SCAN-D4": 81.3, "ωB97M(2)": 79.3, "CCSD(T)": 76.6}, "agreement": "The 5 values agree on its sign. They span 6 kJ/mol, or 8% of ωB97M-V's.", "its_parts_kJ_per_mol": {"ωB97M-V electronic energy": 86.7, "spin–orbit shift": -0.1, "PBE0-D3(BJ) zero-point energy": -9.0, "heating to 298 K": 2.0}, "PBE0-D3(BJ)_entropy_at_298_K_J_per_mol_K": 121, "ωB97M-V_Gibbs_energy_at_1_bar_kJ_per_mol": {"298 K": 43, "500 K": 18, "700 K": -7}, "D3(BJ)_dispersion's_part_of_PBE0's_value_kJ_per_mol": 6.5}, "the_broken_bond_in_PBE0-D3(BJ)": {"ligand": "OH2", "distances_Å": {"In–O": 2.297}, "bond_order": 0.27, "relaxed_force_constant_N_per_m": 71, "ligand's_intrinsic_charge_e": 0.16, "ligand's_Bader_charge_e": 0.07, "electronic_energy_to_part_the_unrelaxed_fragments_kJ_per_mol": 90, "their_relaxation_afterwards_kJ_per_mol": {"the rest": -7, "the ligand": -1}}, "ceilings_on_the_rate": {"method": "A rough ceiling, as no path was searched: the equilibrium constant, times the rate at which the two products would rejoin if every collision of hard spheres 5 Å across did so, and at most kT/h. A barrier to rejoining, a change of spin or the need to line up makes the real rate lower, perhaps by powers of ten. It's the forward rate alone, in the high-pressure limit, so a small molecule at a reactor's pressure can be far slower, and a surface far faster. The rates aren't checked against measurements, and an error of 10 kJ/mol changes one 8-fold at 300 °C. The methods share their entropies, whose error can be tenfold too, and isn't in the spread.", "200 °C": {"log10_of_the_rate_per_s": {"ωB97M-V": 7.6, "PBE0-D3(BJ)": 8.1, "r²SCAN-D4": 7.4, "ωB97M(2)": 7.7, "CCSD(T)": 8.0}, "spread_across_methods_in_powers_of_ten": 0.7, "in_ωB97M-V": {"set_by": "the products' parting", "ΔH_kJ_per_mol": 78, "log10_of_the_prefactor_of_exp(−ΔH/RT)_per_s": 16.2}}, "300 °C": {"log10_of_the_rate_per_s": {"ωB97M-V": 9.1, "PBE0-D3(BJ)": 9.5, "r²SCAN-D4": 9.0, "ωB97M(2)": 9.2, "CCSD(T)": 9.4}, "spread_across_methods_in_powers_of_ten": 0.5, "in_ωB97M-V": {"set_by": "the products' parting", "ΔH_kJ_per_mol": 76, "log10_of_the_prefactor_of_exp(−ΔH/RT)_per_s": 16.1}}, "400 °C": {"log10_of_the_rate_per_s": {"ωB97M-V": 10.2, "PBE0-D3(BJ)": 10.5, "r²SCAN-D4": 10.0, "ωB97M(2)": 10.2, "CCSD(T)": 10.4}, "spread_across_methods_in_powers_of_ten": 0.5, "in_ωB97M-V": {"set_by": "the products' parting", "ΔH_kJ_per_mol": 75, "log10_of_the_prefactor_of_exp(−ΔH/RT)_per_s": 16.0}}}, "species": [{"species": "InCl3(OH2)", "name": "aquatrichloroindium", "formula": "H2Cl3InO", "spin": "singlet", "starts_relaxed": {"by the learned potential": 40, "by DFT, until clearly higher": 3}, "in_PBE0-D3(BJ)": {"bonds_to_the_centre": [{"ligand": "Cl", "count": 1, "distances_Å": {"In–Cl": 2.304}, "bond_order": 0.89, "relaxed_force_constant_N_per_m": 223, "ligand's_intrinsic_charge_e": -0.37}, {"ligand": "Cl", "count": 2, "distances_Å": {"In–Cl": 2.326}, "bond_order": 0.84, "relaxed_force_constant_N_per_m": 196, "ligand's_intrinsic_charge_e": -0.4}, {"ligand": "OH2", "count": 1, "distances_Å": {"In–O": 2.297}, "bond_order": 0.27, "relaxed_force_constant_N_per_m": 71, "ligand's_intrinsic_charge_e": 0.16}], "angles_degrees": {"Cl–In–Cl": [118, 119], "Cl–In–O": [91, 105]}, "centre's_charge_e": {"intrinsic": 1.01, "Bader": 1.7}, "dipole_moment_D": 4.02, "highest_filled_level_eV": -8.99, "orbital_gap_eV": 6.83, "zero_point_energy_kJ_per_mol": 74.2, "entropy_at_298_K_J_per_mol_K": 404, "strongest_harmonic_infrared_bands_[cm⁻¹,km/mol]": [[372, 70], [384, 64], [489, 301], [1628, 88], [3887, 136]], "atoms_Å": "In 0.000 0.000 0.000; Cl -0.338 -1.422 -1.781; Cl 0.938 2.095 -0.377; Cl -1.202 -0.328 1.965; O 1.929 -0.740 1.004; H 2.576 -0.025 1.011; H 1.740 -0.957 1.924"}}, {"species": "InCl3", "name": "indium trichloride", "formula": "Cl3In", "spin": "singlet", "starts_relaxed": {"by the learned potential": 16, "by DFT, until clearly higher": 3}, "in_PBE0-D3(BJ)": {"bonds_to_the_centre": [{"ligand": "Cl", "count": 3, "distances_Å": {"In–Cl": 2.294}, "bond_order": 0.93, "relaxed_force_constant_N_per_m": 232, "ligand's_intrinsic_charge_e": -0.34}], "angles_degrees": {"Cl–In–Cl": [120]}, "centre's_charge_e": {"intrinsic": 1.03, "Bader": 1.63}, "dipole_moment_D": 0.0, "highest_filled_level_eV": -9.47, "orbital_gap_eV": 6.54, "zero_point_energy_kJ_per_mol": 8.5, "entropy_at_298_K_J_per_mol_K": 336, "strongest_harmonic_infrared_bands_[cm⁻¹,km/mol]": [[100, 13], [396, 140]], "atoms_Å": "In 0.000 0.000 0.000; Cl 0.502 -2.234 0.143; Cl -2.055 0.668 -0.773; Cl 1.552 1.567 0.632"}}, {"species": "H2O", "name": "water", "formula": "H2O", "smiles": "O", "spin": "singlet"}], "run_times": ["search over shapes, conformers and spins, with the learned potential OrbMol-v2, 3 runs (3 to 7 atoms): 11 to 33 s each on 4 vCPUs (AMD EPYC).", "PBE0-D3(BJ) relaxations and vibrations, in the DFT code, 3 runs (3 to 7 atoms): 7 to 616 s each on 4 vCPUs (AMD EPYC).", "single points in four functionals, with PBE0's charges and bond orders, in the DFT code, 3 runs (3 to 7 atoms): 13 to 90 s each on 4 vCPUs (AMD EPYC).", "PBE0 single points without and with spin–orbit coupling, in the DFT code, 3 runs (3 to 7 atoms): 3 to 11 s each on 4 vCPUs (AMD EPYC).", "CCSD(T) in a triple-zeta basis, and MP2 in a quadruple-zeta one, in the DFT code (7 atoms): 30 s on 16 vCPUs (AMD EPYC).", "CCSD(T) in a triple-zeta basis, and MP2 in a quadruple-zeta one, in the DFT code (4 atoms): 11 s on 8 vCPUs (AMD EPYC).", "CCSD(T) in a triple-zeta basis, and MP2 in a quadruple-zeta one, in the DFT code (3 atoms): 3 s on 4 vCPUs (AMD EPYC).", "PBE0-D3(BJ) single points of the two unrelaxed fragments, in the DFT code (4 atoms): 10 s on 4 vCPUs (AMD EPYC)."]}